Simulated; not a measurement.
{"formula": "ScZr2TaC4", "space_group": "P2/m", "property": "electric field gradients and quadrupole couplings", "method": {"name": "r²SCAN", "program": "dft", "known_error": "In our tests on 74 crystals, 83 quadrupole couplings of various elements lay typically 10% from the measured ones, and within 25% four times in five, though small ones can be far off."}, "notes": ["The gradients are for atoms at rest. Vzz is the tensor's principal value of largest size. A coupling is the size of eQVzz/h, for the isotope's tabulated quadrupole moment Q (Stone, IAEA, INDC(NDS)-0833, 2021). A site's number counts its element's sites in the structure's order.", "Spin–orbit coupling is left out, which can move the gradients at and beside Ta. In our tests it moved some heavy elements' by next to nothing, and Bi's in Bi₂Se₃ by over half."], "caution": "Some of these results are doubtful; see the notes after them.", "values": {"sites": {"Sc": {"Vzz_1e21_V_per_m2": -0.38, "asymmetry": 0.79, "Vzz_axis": "at 46° to its shortest bond (to C)", "isotope": "45Sc", "quadrupole_coupling_size_MHz": 2.01, "highest_NQR_line_MHz": 0.402}, "Zr1": {"Vzz_1e21_V_per_m2": 1.35, "asymmetry": 0.85, "isotope": "91Zr", "quadrupole_coupling_size_MHz": 5.75, "highest_NQR_line_MHz": 1.56}, "Zr2": {"Vzz_1e21_V_per_m2": 1.34, "asymmetry": 0.82, "isotope": "91Zr", "quadrupole_coupling_size_MHz": 5.69, "highest_NQR_line_MHz": 1.55}, "Ta": {"Vzz_1e21_V_per_m2": -8.18, "asymmetry": 0.61, "isotope": "181Ta", "quadrupole_coupling_size_MHz": 627, "highest_NQR_line_MHz": 129}, "C1": {"Vzz_1e21_V_per_m2": -0.27, "asymmetry": 0.09}, "C2": {"Vzz_1e21_V_per_m2": 0.03}}}, "structure": {"cell": {"a": 5.644, "b": 3.269, "c": 5.67, "beta": 109.26}, "sites": [["Sc", "1a", 0, 0, 0], ["Zr", "1e", 0.5, 0.5, 0], ["Zr", "1g", 0.5, 0, 0.5], ["Ta", "1f", 0, 0.5, 0.5], ["C", "2m", 0.2397, 0, 0.7401], ["C", "2n", 0.2451, 0.5, 0.2579]], "relaxed_in": "r²SCAN", "starting_structure": "a calculated one from the Alexandria database"}, "ground_state": {"method": "r²SCAN", "program": "dft", "energy_above_hull_meV_per_atom": 29, "magnetic_order": "none"}, "notes_on_the_results": {"notes": ["At Zr1, Zr2, Ta, C1 and C2, a coarser mesh of k-points may change the gradient by up to a quarter, or by 0.04 × 10²¹ V/m² where it is small.", "At C2 the asymmetry comes out as 0.07. Only Vzz is given as a value, and it shows only that the gradient is near zero, since in a metal so small a one may be mostly the k-mesh's noise.", "Where the asymmetry is near 1, Vzz's sign and axis say little."]}, "run_times": {"this_property": ["r²SCAN single point with electric field gradients, 2 runs (8 atoms): 13 s (1,936 k-points) and 22 s (3,888 k-points) on 16 vCPUs (AMD EPYC)."]}}